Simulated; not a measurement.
{"formula": "Ba2EuNbO6", "space_group": "C2/c", "property": "refractive index and optical absorption", "method": {"name": "r²SCAN by independent particles, moved to HSE06's gap, without excitons, local fields, phonons or spin–orbit coupling", "program": "dft", "known_error": "We have no test on magnets, and in our tests on 54 other crystals with direct gaps over 1.2 eV, it missed the refractive index measured below the gap by 3% on average."}, "notes": ["Spin–orbit coupling, which is left out, splits a partly filled f shell, and may change the gap and this spectrum markedly.", "The onsets share the error of HSE06's gap. We have no test on trivalent europium, whose empty 4f level may set the gap, and in our tests on three chalcogenides of divalent europium, whose gaps start from 4f levels, HSE06 was 1 to 1.5 eV narrower than the measured gap.", "Coordinates of k are in the reciprocal axes of the conventional cell.", "The remaining notes are on the crystal's structure and ground state.", "The crystal's structure is within 0.1 Å of space group C2/m.", "r²SCAN puts Eu's filled 4f levels too high, which narrows the gap of a compound of divalent Eu or closes it, and its volume can be 5% too small. It also binds trivalent Eu too weakly, by about 0.6 eV for each Eu atom beyond its usual error, in our test against measurement.", "Beside the open 4f shell of trivalent Ce, Eu or Yb, the gap in r²SCAN usually opens at the 4f levels, and was 4 to 8 times too narrow in our tests on five oxides.", "r²SCAN can choose the wrong magnetic order, or give one to a crystal that really has none."], "caution": "Some of these results are doubtful; see the notes after them.", "values": {"refractive_index_at_long_wavelengths": 1.97, "electronic_permittivity": 3.89, "refractive_index_at_589_nm": 2.01, "refractive_index_at_589_nm_by_polarisation": {"at 26° from c": 2.0, "along b": 2.01, "at 45° from a": 2.02}, "birefringence_at_long_wavelengths": 0.011, "birefringence_at_589_nm": 0.012, "abbe_number": 34, "onset_of_direct_absorption_at_1_per_μm_eV": 3.84, "onset_above_band_gap_eV": 0.13, "onset_of_direct_absorption_at_10_per_μm_eV": 3.89, "direct_absorption_at_589_nm_per_μm": 0, "efficiency_of_an_ideal_solar_cell_0.5_μm_thick_by_direct_absorption_percent": 0.2}, "structure": {"cell": {"a": 10.459, "b": 6, "c": 10.416, "beta": 108.93}, "sites": [["Ba", "8f", 0.1231, 0.2493, 0.6243], ["Eu", "4c", 0.25, 0.25, 0], ["Nb", "4e", 0, 0.249, 0.25], ["O", "8f", 0.1007, 0.0141, 0.3802], ["O", "8f", 0.1019, 0.484, 0.3788], ["O", "8f", 0.1428, 0.2468, 0.1606]], "relaxed_in": "r²SCAN", "starting_structure": "a calculated one from the Materials Project"}, "ground_state": {"method": "r²SCAN", "program": "dft", "energy_above_hull_meV_per_atom": 0, "magnetic_order": "ferromagnetic", "kind_of_order_is_decided_in_this_method": false}, "notes_on_the_results": {"notes": ["Every transition is moved up by 3.10 eV, which makes the least direct gap 3.75 eV, as in HSE06. The band gap in HSE06 is 3.71 eV, and without phonons nothing is absorbed between the two.", "The transition across r²SCAN's least direct gap, at a point near k = (0.51, 0, −0.63), is forbidden or nearly so: its Kane energy 2|p|²/m is under 0.01 eV. No transition at that point up to 3.0 eV higher has a mean Kane energy of 1 eV.", "The polarisations' onsets lie close together: their spread, from where one reaches 1 per μm to where all do, is 0.01 eV.", "Up to 11 eV, the mean ε₂, smoothed, has 5 peaks, of which the lowest in energy and the most prominent are 1.5 at 4.0 eV, 0.71 at 4.6 eV, 0.88 at 6.3 eV and 6.6 at 8.3 eV.", "The shift exceeds the gap that it corrects, so the strength of the absorption near the edge is uncertain. Where that absorption is strong, the index is uncertain too, even at long wavelengths. In a magnet one shift for all transitions is crude, and those within an ion's own shell, which colour many such crystals, are missing. r²SCAN misplaces the f levels of Eu, so the transitions from or to them are unreliable.", "The remaining notes are on the crystal's structure and ground state.", "The crystal's relaxation began in space group I4/m with 10 atoms in the primitive cell, and didn't keep that symmetry.", "Its Eu has a moment of about 6 μB, which marks it as trivalent, or nearly so. The real trivalent ion has no moment in its ground state, since its orbital moment, which is left out here, cancels its spin. r²SCAN also puts its one empty majority-spin 4f level at or just above the Fermi level, which closes any real gap or makes it far too narrow."]}, "run_times": {"this_property": ["HSE06 single point with band energies (20 atoms, 24 k-points, bands at 12 k-points, spin-polarised): 4.2 min on 16 vCPUs (Intel Xeon).", "r²SCAN single point with independent-particle optics (20 atoms, 108 k-points, 119 empty bands, spin-polarised): 24 min on 32 vCPUs (AMD EPYC).", "r²SCAN single point with independent-particle optics (20 atoms, 108 k-points, 1 k-point for the optics, 81 empty bands, spin-polarised): 5.8 min on 16 vCPUs (Intel Xeon).", "Together these used 15 vCPU-hours."]}}